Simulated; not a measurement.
{"pair": "N–Ir", "atomic_numbers": [7, 77], "series": ["Short-range repulsion between N and another atom", "Short-range repulsion between Ir and another atom"], "about": "The energy of two neutral atoms as they're pushed together, over that of the separate atoms in the same method. It sets how an ion scatters and slows in plasma etching, sputtering and implantation. Each value is that of the lowest electronic state found with the nuclei at rest. A real collision can be too fast to stay in that state, and can eject electrons, and in a solid the neighbours change the last few eV.", "method": "All-electron calculations in PySCF, spin-unrestricted, with scalar relativity (spin-free X2C), Gaussian nuclei, density fitting and no spin–orbit coupling. The basis is Dyall's uncontracted all-electron triple-zeta one, to which we added even-tempered diffuse functions, and d and f functions in its gaps. It has no counterpoise correction. Of the functionals, r²SCAN is the main one, and only ωB97M-V has a term for dispersion.", "search": "At each distance r²SCAN searched the spins and the numbers of filled σ, π, δ and φ orbitals, in the like double-zeta basis, with real orbitals and the symmetry C2v. It moved one electron at a time, tried the neighbouring distances' configurations and orbitals, and tried opposite spins on the two atoms. The other methods ranked up to twelve of its configurations within 2 eV of its lowest, in that basis. Its own lowest few and each of theirs were then run in the triple-zeta basis, where each method gives its lowest. They all start from r²SCAN's orbitals, so they can miss a state that it puts higher or lacks, as where Hartree–Fock would part the two spins further, or slide into another of the same symmetry. No solution's stability was tested, so one may be a saddle point, and too high. For each free atom, up to eight within 2 eV were run in every method. A d-block atom was also run from every high-spin filling of its s and d orbitals, and of their hybrids. Under about 100 eV, Hartree–Fock then made a like search of its own for the pair, and gives the lower of its two results. MP2 and CCSD(T) weren't run on that search's states.", "correlated_methods": "CCSD(T) is unrestricted MP2 in the triple-zeta basis, plus the difference between CCSD(T) and MP2 in the double-zeta one, without its highest empty orbitals. For the pair it's the lowest over the configurations that are lowest in r²SCAN, ωB97M-V or MP2. A run with an amplitude over 0.6 has broken down, and isn't counted, for the pair or for an atom. CCSD(T) also needs the same Hartree–Fock determinant in both bases. So under 100 eV it isn't given where a jump in the difference between their MP2 correlation energies suggests otherwise, as at about 0.2% of points. MP2 and CCSD(T) correlate the outer 36 of the 84 electrons, and are given only at distances where a gap still lies between those and the rest. In MP2 tests of four heavy pairs that freeze shallow shells, that raised the repulsion by up to 4% at 20 to 110 eV, and by up to 16% at a few eV.", "formulas": "ZBL, Kr–C and Molière aren't calculations of this pair. They're the general screened Coulomb formulas that simulators of sputtering and implantation use, with the last two on Firsov's screening length, as in SDTrimSP's manual (Mutzke et al., report IPP 2019-02).", "numerical_checks": "A sample of 89 pairs was searched again, about twice as widely. Atoms with open d shells are the hardest to search, and there is one such atom in 39 of those pairs, and two in 14. Of the sample's 1845 distances, the second search was over 0.05 eV lower at 5 (at worst by 0.08 eV, for Mg–La at 2.2 Å, or 4% of its energy of 2.11 eV), and the first at 4 (at worst by 0.12 eV, for Br–Zr at 2 Å, or 7.1% of its energy of -1.67 eV). At 24 test geometries of 12 pairs, a much finer grid, exact integrals on the same density, and dropping fewer nearly dependent functions each moved r²SCAN's repulsion by at most 0.004 eV, and at most 0.7%.", "lab_check": "This sort of pair hasn't been checked against measurements, which we have only for pairs of noble gases. Pairs of noble gases missed our check against 26 curves of 14 pairs, which were fitted to the scattering of fast beams between 1954 and 1974, and mostly come from one review (Leonas, Sov. Phys. Usp. 15, 266 (1973)). At the middles of those curves, from 0.4 to 78 eV, r²SCAN's closest approach is off by a mean 5.4% (the mark was 5%, the signed mean is +3.7% and the worst 13%), CCSD(T)'s by 5.4% and the ZBL formula's by 9.7%. In its changes between pairs, of a mean 0.61 Å, r²SCAN is off by 21% (the mark was a third), with the right sign in 219 of the 222 over 0.1 Å.", "doubts": ["All the methods lack spin–orbit coupling, which is strong in Ir. In rough tests of six pairs with W, Pt, Pb or Bi (smeared r²SCAN without spin, in the double-zeta basis), it raised the repulsion by 8 to 48% at 2 to 5 eV, and moved it by up to 5% near 35 eV, and by at most 0.6% over 200 eV. So the last few eV are probably too low, and the free atom's spin needn't be the real one's.", "Some of these results are doubtful; see the notes after them."], "free_atoms_in_r²SCAN": {"N": {"spin": 3, "highest_filled_level_eV": -8.89}, "Ir": {"spin": 3, "highest_filled_level_eV": -5.71}}, "energies_eV": [{"distance_Å": 0.2, "r²SCAN": 8447.0, "LDA": 8440.0, "PBE0": 8445.3, "ωB97M-V": 8446.4, "Hartree–Fock": 8443.8, "MP2": 8443.7, "CCSD(T)": 8444.2, "ZBL": 9521.7, "Kr–C": 8896.3, "Molière": 8682.9}, {"distance_Å": 0.25, "r²SCAN": 5191.3, "LDA": 5184.2, "PBE0": 5190.6, "ωB97M-V": 5192.0, "Hartree–Fock": 5191.7, "ZBL": 5861.5, "Kr–C": 5477.3, "Molière": 5488.6}, {"distance_Å": 0.3, "r²SCAN": 3380.9, "LDA": 3374.0, "PBE0": 3380.7, "ωB97M-V": 3382.2, "Hartree–Fock": 3384.4, "MP2": 3380.7, "CCSD(T)": 3382.1, "ZBL": 3819.9, "Kr–C": 3570.1, "Molière": 3707.0}, {"distance_Å": 0.35, "r²SCAN": 2264.7, "LDA": 2259.0, "PBE0": 2264.6, "ωB97M-V": 2265.6, "Hartree–Fock": 2267.6, "MP2": 2263.0, "CCSD(T)": 2264.6, "ZBL": 2597.0, "Kr–C": 2423.4, "Molière": 2620.1}, {"distance_Å": 0.4, "r²SCAN": 1564.0, "LDA": 1558.9, "PBE0": 1563.8, "ωB97M-V": 1564.6, "Hartree–Fock": 1566.4, "MP2": 1561.8, "CCSD(T)": 1563.2, "ZBL": 1825.0, "Kr–C": 1696.9, "Molière": 1911.9}, {"distance_Å": 0.45, "r²SCAN": 1113.3, "LDA": 1108.5, "PBE0": 1113.1, "ωB97M-V": 1113.8, "Hartree–Fock": 1115.8, "MP2": 1111.2, "CCSD(T)": 1112.6, "ZBL": 1317.1, "Kr–C": 1218.2, "Molière": 1427.5}, {"distance_Å": 0.5, "r²SCAN": 811.4, "LDA": 806.9, "PBE0": 811.3, "ωB97M-V": 812.0, "Hartree–Fock": 814.2, "MP2": 809.7, "CCSD(T)": 811.0, "ZBL": 971.5, "Kr–C": 892.8, "Molière": 1084.1}, {"distance_Å": 0.6, "r²SCAN": 445.0, "LDA": 441.1, "PBE0": 444.9, "ωB97M-V": 445.6, "Hartree–Fock": 448.3, "MP2": 443.7, "CCSD(T)": 445.0, "ZBL": 556.6, "Kr–C": 504.1, "Molière": 648.1}, {"distance_Å": 0.7, "r²SCAN": 245.0, "LDA": 241.3, "PBE0": 244.6, "ωB97M-V": 245.1, "Hartree–Fock": 248.4, "MP2": 243.5, "CCSD(T)": 244.6, "ZBL": 335.9, "Kr–C": 299.8, "Molière": 400.3}, {"distance_Å": 0.8, "r²SCAN": 134.6, "LDA": 131.4, "PBE0": 134.3, "ωB97M-V": 134.6, "Hartree–Fock": 137.9, "MP2": 133.3, "CCSD(T)": 134.4, "ZBL": 210.7, "Kr–C": 185.4, "Molière": 252.9}, {"distance_Å": 0.9, "r²SCAN": 73.41, "LDA": 70.47, "PBE0": 73.13, "ωB97M-V": 73.38, "Hartree–Fock": 76.9, "MP2": 72.29, "CCSD(T)": 73.33, "ZBL": 136.2, "Kr–C": 118.0, "Molière": 162.4}, {"distance_Å": 1.0, "r²SCAN": 38.59, "LDA": 35.79, "PBE0": 38.37, "ωB97M-V": 38.59, "Hartree–Fock": 42.54, "MP2": 37.55, "CCSD(T)": 38.63, "ZBL": 90.18, "Kr–C": 76.85, "Molière": 105.6}, {"distance_Å": 1.1, "r²SCAN": 18.32, "LDA": 15.61, "PBE0": 18.19, "ωB97M-V": 18.39, "Hartree–Fock": 22.85, "MP2": 17.24, "CCSD(T)": 18.44, "ZBL": 60.96, "Kr–C": 50.9, "Molière": 69.38}, {"distance_Å": 1.2, "r²SCAN": 6.492, "LDA": 3.836, "PBE0": 6.447, "ωB97M-V": 6.653, "Hartree–Fock": 11.58, "MP2": 5.23, "CCSD(T)": 6.63, "ZBL": 41.96, "Kr–C": 34.16, "Molière": 45.97}, {"distance_Å": 1.3, "r²SCAN": -0.221, "LDA": -2.821, "PBE0": -0.172, "ωB97M-V": 0.042, "Hartree–Fock": 5.358, "MP2": -1.737, "CCSD(T)": -0.109, "ZBL": 29.36, "Kr–C": 23.17, "Molière": 30.66}, {"distance_Å": 1.4, "r²SCAN": -3.742, "LDA": -6.289, "PBE0": -3.602, "ωB97M-V": -3.375, "Hartree–Fock": 2.256, "MP2": -5.549, "CCSD(T)": -3.683, "ZBL": 20.84, "Kr–C": 15.84, "Molière": 20.58}, {"distance_Å": 1.5, "r²SCAN": -5.272, "LDA": -7.773, "PBE0": -5.046, "ωB97M-V": -4.8, "Hartree–Fock": 1.067, "MP2": -7.374, "CCSD(T)": -5.28, "ZBL": 15.0, "Kr–C": 10.91, "Molière": 13.88}], "closest_approach": {"about": "The turning point of a head-on collision with that energy in the centre-of-mass frame, by interpolating each method's energies.", "values": [{"energy_eV": 1, "distance_Å": {"r²SCAN": 1.276, "LDA": 1.236, "PBE0": 1.277, "ωB97M-V": 1.281, "MP2": 1.254, "CCSD(T)": 1.278, "ZBL": 2.484, "Kr–C": 2.169, "Molière": 2.193}, "formulas'_errors_in_%_of_r²SCAN's_distance": {"ZBL": 94.6, "Kr–C": 70.0, "Molière": 71.8}, "of_the_methods_but_Hartree–Fock": {"spread_in_%_of_r²SCAN's_distance": 3.5, "against_ZBL": "all stop the atoms closer together"}}, {"energy_eV": 3, "distance_Å": {"r²SCAN": 1.244, "LDA": 1.21, "PBE0": 1.244, "ωB97M-V": 1.247, "Hartree–Fock": 1.366, "MP2": 1.226, "CCSD(T)": 1.246, "ZBL": 2.051, "Kr–C": 1.856, "Molière": 1.899}, "formulas'_errors_in_%_of_r²SCAN's_distance": {"ZBL": 64.8, "Kr–C": 49.2, "Molière": 52.6}, "of_the_methods_but_Hartree–Fock": {"spread_in_%_of_r²SCAN's_distance": 3.0, "against_ZBL": "all stop the atoms closer together"}}, {"energy_eV": 10, "distance_Å": {"r²SCAN": 1.164, "LDA": 1.141, "PBE0": 1.163, "ωB97M-V": 1.165, "Hartree–Fock": 1.22, "MP2": 1.154, "CCSD(T)": 1.165, "ZBL": 1.629, "Kr–C": 1.523, "Molière": 1.584}, "formulas'_errors_in_%_of_r²SCAN's_distance": {"ZBL": 39.9, "Kr–C": 30.9, "Molière": 36.1}, "of_the_methods_but_Hartree–Fock": {"spread_in_%_of_r²SCAN's_distance": 2.1, "against_ZBL": "all stop the atoms closer together"}}, {"energy_eV": 30, "distance_Å": {"r²SCAN": 1.036, "LDA": 1.024, "PBE0": 1.035, "ωB97M-V": 1.036, "Hartree–Fock": 1.057, "MP2": 1.031, "CCSD(T)": 1.036, "ZBL": 1.294, "Kr–C": 1.233, "Molière": 1.305}, "formulas'_errors_in_%_of_r²SCAN's_distance": {"ZBL": 24.9, "Kr–C": 19.0, "Molière": 26.0}, "of_the_methods_but_Hartree–Fock": {"spread_in_%_of_r²SCAN's_distance": 1.2, "against_ZBL": "all stop the atoms closer together"}}, {"energy_eV": 100, "distance_Å": {"r²SCAN": 0.849, "LDA": 0.844, "PBE0": 0.849, "ωB97M-V": 0.849, "Hartree–Fock": 0.855, "MP2": 0.847, "CCSD(T)": 0.849, "ZBL": 0.974, "Kr–C": 0.938, "Molière": 1.013}, "formulas'_errors_in_%_of_r²SCAN's_distance": {"ZBL": 14.7, "Kr–C": 10.4, "Molière": 19.2}, "of_the_methods_but_Hartree–Fock": {"spread_in_%_of_r²SCAN's_distance": 0.6, "against_ZBL": "all stop the atoms closer together"}}, {"energy_eV": 300, "distance_Å": {"r²SCAN": 0.666, "LDA": 0.664, "PBE0": 0.666, "ωB97M-V": 0.666, "Hartree–Fock": 0.668, "MP2": 0.665, "CCSD(T)": 0.666, "ZBL": 0.724, "Kr–C": 0.7, "Molière": 0.762}, "formulas'_errors_in_%_of_r²SCAN's_distance": {"ZBL": 8.6, "Kr–C": 5.1, "Molière": 14.5}, "of_the_methods_but_Hartree–Fock": {"spread_in_%_of_r²SCAN's_distance": 0.3, "against_ZBL": "all stop the atoms closer together"}}, {"energy_eV": 1000, "distance_Å": {"r²SCAN": 0.4667, "LDA": 0.4659, "PBE0": 0.4667, "ωB97M-V": 0.4668, "Hartree–Fock": 0.4671, "MP2": 0.4664, "CCSD(T)": 0.4666, "ZBL": 0.4951, "Kr–C": 0.4814, "Molière": 0.515}, "formulas'_errors_in_%_of_r²SCAN's_distance": {"ZBL": 6.1, "Kr–C": 3.2, "Molière": 10.4}, "of_the_methods_but_Hartree–Fock": {"spread_in_%_of_r²SCAN's_distance": 0.2, "against_ZBL": "all stop the atoms closer together"}}, {"energy_eV": 3000, "distance_Å": {"r²SCAN": 0.3146, "LDA": 0.3143, "PBE0": 0.3146, "ωB97M-V": 0.3146, "Hartree–Fock": 0.3147, "MP2": 0.3146, "CCSD(T)": 0.3147, "ZBL": 0.3307, "Kr–C": 0.3219, "Molière": 0.3298}, "formulas'_errors_in_%_of_r²SCAN's_distance": {"ZBL": 5.1, "Kr–C": 2.3, "Molière": 4.9}, "of_the_methods_but_Hartree–Fock": {"spread_in_%_of_r²SCAN's_distance": 0.1, "against_ZBL": "all stop the atoms closer together"}}]}, "momentum_transfer_cross_section": {"about": "The classical scattering integral of 1 − cos θ over the impact area, at that energy in the centre-of-mass frame, by our own quadrature. A calculated curve counts only where it's positive, so the pair's attraction is left out. The nuclear stopping is the energy that the moving atom loses to one at rest, integrated over the impact area, and so is that area times half its loss in a head-on collision. It's for the elements' mean masses, and leaves out electronic stopping.", "values": [{"energy_eV": 100, "area_Å²": {"r²SCAN": 2.61, "LDA": 2.58, "PBE0": 2.61, "ωB97M-V": 2.61, "MP2": 2.6, "CCSD(T)": 2.61, "ZBL": 3.56, "Kr–C": 3.29, "Molière": 3.78}, "formulas'_errors_in_%_of_r²SCAN's_area": {"ZBL": 36.1, "Kr–C": 25.8, "Molière": 44.7}, "nuclear_stopping": {"N on Ir": {"energy_in_the_laboratory_eV": 107, "eV_Å²": {"r²SCAN": 35.5, "ZBL": 48.3}}, "Ir on N": {"energy_in_the_laboratory_eV": 1472, "eV_Å²": {"r²SCAN": 487.0, "ZBL": 663.0}}}}, {"energy_eV": 300, "area_Å²": {"r²SCAN": 1.67, "LDA": 1.66, "PBE0": 1.67, "ωB97M-V": 1.67, "MP2": 1.67, "CCSD(T)": 1.67, "ZBL": 2.03, "Kr–C": 1.9, "Molière": 2.24}, "formulas'_errors_in_%_of_r²SCAN's_area": {"ZBL": 21.3, "Kr–C": 13.3, "Molière": 34.0}, "nuclear_stopping": {"N on Ir": {"energy_in_the_laboratory_eV": 322, "eV_Å²": {"r²SCAN": 68.2, "ZBL": 82.7}}, "Ir on N": {"energy_in_the_laboratory_eV": 4417, "eV_Å²": {"r²SCAN": 936.0, "ZBL": 1130.0}}}}, {"energy_eV": 1000, "area_Å²": {"r²SCAN": 0.882, "LDA": 0.879, "PBE0": 0.882, "ωB97M-V": 0.883, "MP2": 0.881, "CCSD(T)": 0.882, "ZBL": 0.995, "Kr–C": 0.938, "Molière": 1.1}, "formulas'_errors_in_%_of_r²SCAN's_area": {"ZBL": 12.8, "Kr–C": 6.3, "Molière": 24.6}, "nuclear_stopping": {"N on Ir": {"energy_in_the_laboratory_eV": 1073, "eV_Å²": {"r²SCAN": 120.0, "ZBL": 135.0}}, "Ir on N": {"energy_in_the_laboratory_eV": 14723, "eV_Å²": {"r²SCAN": 1640.0, "ZBL": 1860.0}}}}, {"energy_eV": 3000, "area_Å²": {"r²SCAN": 0.422, "LDA": 0.422, "PBE0": 0.422, "ωB97M-V": 0.422, "MP2": 0.422, "CCSD(T)": 0.422, "ZBL": 0.468, "Kr–C": 0.444, "Molière": 0.489}, "formulas'_errors_in_%_of_r²SCAN's_area": {"ZBL": 10.9, "Kr–C": 5.1, "Molière": 15.7}, "nuclear_stopping": {"N on Ir": {"energy_in_the_laboratory_eV": 3219, "eV_Å²": {"r²SCAN": 172.0, "ZBL": 191.0}}, "Ir on N": {"energy_in_the_laboratory_eV": 44169, "eV_Å²": {"r²SCAN": 2360.0, "ZBL": 2620.0}}}}]}, "electronic_states": {"about": "In r²SCAN. The screening is the energy as a share of the bare nuclei's repulsion. The spin is the excess of electrons with one spin over those with the other, or 2S. Where S² is well over S(S + 1), the determinant mixes several spin states, and its spin needn't be the true ground state's. Other methods' spins are given where their lowest configuration's differs. A dipole is positive if the second atom's end is. The next configuration's energy is over the lowest's, and is given only where one that was run lies within 1 eV. It has to differ in its numbers of σ, π, δ or φ electrons, or of doubly filled orbitals.", "values": [{"distance_Å": 0.2, "screening": 0.218, "electrons": "30 σ, 34 π, 16 δ, 4 φ", "spin": 2, "S²": 2.02, "highest_filled_level_eV": -5.52, "dipole_D": -0.61, "starts_tried": 9}, {"distance_Å": 0.25, "screening": 0.167, "electrons": "30 σ, 34 π, 16 δ, 4 φ", "spin": 2, "S²": 2.02, "highest_filled_level_eV": -5.5, "dipole_D": -1.05, "starts_tried": 10}, {"distance_Å": 0.3, "screening": 0.131, "electrons": "30 σ, 34 π, 16 δ, 4 φ", "spin": 2, "S²": 2.02, "highest_filled_level_eV": -5.12, "dipole_D": -1.34, "starts_tried": 12}, {"distance_Å": 0.35, "screening": 0.102, "electrons": "30 σ, 34 π, 16 δ, 4 φ", "spin": 2, "S²": 2.03, "highest_filled_level_eV": -4.71, "dipole_D": -0.5, "starts_tried": 10}, {"distance_Å": 0.4, "screening": 0.0806, "electrons": "30 σ, 34 π, 16 δ, 4 φ", "spin": 2, "S²": 2.03, "highest_filled_level_eV": -4.5, "dipole_D": 0.06, "starts_tried": 10}, {"distance_Å": 0.45, "screening": 0.0645, "electrons": "30 σ, 34 π, 16 δ, 4 φ", "spin": 2, "S²": 2.03, "highest_filled_level_eV": -4.36, "dipole_D": 0.28, "starts_tried": 10}, {"distance_Å": 0.5, "screening": 0.0523, "electrons": "30 σ, 34 π, 16 δ, 4 φ", "spin": 2, "S²": 2.02, "highest_filled_level_eV": -4.19, "dipole_D": 0.46, "next_configuration_eV": 0.59, "starts_tried": 11}, {"distance_Å": 0.6, "screening": 0.0344, "electrons": "31 σ, 33 π, 16 δ, 4 φ", "spin": 2, "S²": 2.0, "highest_filled_level_eV": -3.42, "dipole_D": -2.84, "starts_tried": 12}, {"distance_Å": 0.7, "screening": 0.0221, "electrons": "32 σ, 32 π, 16 δ, 4 φ", "spin": 0, "S²": 0.0, "highest_filled_level_eV": -3.58, "dipole_D": -6.13, "spin_in_other_methods": {"Hartree–Fock": 2}, "next_configuration_eV": 0.72, "starts_tried": 9}, {"distance_Å": 0.8, "screening": 0.0139, "electrons": "32 σ, 32 π, 16 δ, 4 φ", "spin": 0, "S²": 0.0, "highest_filled_level_eV": -4.15, "dipole_D": -4.83, "starts_tried": 7}, {"distance_Å": 0.9, "screening": 0.00851, "electrons": "32 σ, 32 π, 16 δ, 4 φ", "spin": 0, "S²": 0.0, "highest_filled_level_eV": -4.55, "dipole_D": -3.71, "starts_tried": 7}, {"distance_Å": 1.0, "screening": 0.00497, "electrons": "32 σ, 32 π, 16 δ, 4 φ", "spin": 0, "S²": 0.0, "highest_filled_level_eV": -4.94, "dipole_D": -2.63, "starts_tried": 7}, {"distance_Å": 1.1, "screening": 0.0026, "electrons": "32 σ, 32 π, 16 δ, 4 φ", "spin": 0, "S²": 0.0, "highest_filled_level_eV": -5.3, "dipole_D": -1.62, "starts_tried": 7}, {"distance_Å": 1.2, "screening": 0.001, "electrons": "32 σ, 32 π, 16 δ, 4 φ", "spin": 0, "S²": 0.0, "highest_filled_level_eV": -5.61, "dipole_D": -0.75, "starts_tried": 17}, {"distance_Å": 1.3, "screening": -3.69e-05, "electrons": "32 σ, 32 π, 16 δ, 4 φ", "spin": 0, "S²": 0.0, "highest_filled_level_eV": -5.85, "dipole_D": -0.01, "starts_tried": 21}, {"distance_Å": 1.4, "screening": -0.000675, "electrons": "32 σ, 32 π, 16 δ, 4 φ", "spin": 0, "S²": 0.0, "highest_filled_level_eV": -6.02, "dipole_D": 0.6, "starts_tried": 21}, {"distance_Å": 1.5, "screening": -0.00102, "electrons": "32 σ, 32 π, 16 δ, 4 φ", "spin": 0, "S²": 0.0, "highest_filled_level_eV": -6.13, "dipole_D": 1.1, "starts_tried": 22}]}, "convergence_with_the_basis": [{"distance_Å": 0.3, "r²SCAN_eV": {"double_zeta": 3402.3, "triple_zeta": 3380.9, "quadruple_zeta": 3378.8}, "triple_over_quadruple_in_%": 0.1}, {"distance_Å": 0.7, "r²SCAN_eV": {"double_zeta": 250.2, "triple_zeta": 245.0, "quadruple_zeta": 244.0}, "triple_over_quadruple_in_%": 0.4}, {"distance_Å": 1.0, "r²SCAN_eV": {"double_zeta": 40.25, "triple_zeta": 38.59, "quadruple_zeta": 38.22}, "triple_over_quadruple_in_%": 1.0}, {"distance_Å": 1.2, "r²SCAN_eV": {"double_zeta": 7.213, "triple_zeta": 6.492, "quadruple_zeta": 6.38}, "triple_over_quadruple_in_%": 1.8}], "against_VASP": {"about": "How close VASP's PAW files can come. These are other runs than those above: r²SCAN without spin and with Fermi smearing of 0.3 eV, for the pair and its atoms, so that both codes treat spin and occupations alike. The values are free energies. VASP had its PBE-made files, a cubic box of 11 Å and the stated cutoff. Its error is against PySCF with all electrons, and includes those of its frozen cores, its overlapping spheres, its cutoff and its box, and that of PySCF's basis. The box's reached 3.5% in tests with Cs, at 3 eV. VASP's error is given as a percentage only where the all-electron repulsion is over 3 eV. A null is a run that didn't converge or finish, as VASP's may not where its spheres overlap far.", "values": [{"distance_Å": 0.8, "all_electrons_eV": 130.9, "VASP_eV": {"N and Ir at 400 eV": 115.0, "N_h_GW and Ir_sv_GW at 900 eV": 134.2}, "error_in_%": {"N and Ir at 400 eV": -12.1, "N_h_GW and Ir_sv_GW at 900 eV": 2.6}}, {"distance_Å": 0.9, "all_electrons_eV": 69.66, "VASP_eV": {"N and Ir at 400 eV": 68.98, "N_h_GW and Ir_sv_GW at 900 eV": 73.78}, "error_in_%": {"N and Ir at 400 eV": -1.0, "N_h_GW and Ir_sv_GW at 900 eV": 5.9}}, {"distance_Å": 1.0, "all_electrons_eV": 34.85, "VASP_eV": {"N and Ir at 400 eV": 38.24, "N_h_GW and Ir_sv_GW at 900 eV": 37.72}, "error_in_%": {"N and Ir at 400 eV": 9.7, "N_h_GW and Ir_sv_GW at 900 eV": 8.3}}, {"distance_Å": 1.1, "all_electrons_eV": 14.59, "VASP_eV": {"N and Ir at 400 eV": 18.08, "N_h_GW and Ir_sv_GW at 900 eV": 16.19}, "error_in_%": {"N and Ir at 400 eV": 23.9, "N_h_GW and Ir_sv_GW at 900 eV": 11.0}}, {"distance_Å": 1.2, "all_electrons_eV": 2.752, "VASP_eV": {"N and Ir at 400 eV": 5.349, "N_h_GW and Ir_sv_GW at 900 eV": 3.493}}, {"distance_Å": 1.3, "all_electrons_eV": -3.965, "VASP_eV": {"N and Ir at 400 eV": -2.263, "N_h_GW and Ir_sv_GW at 900 eV": -3.665}}, {"distance_Å": 1.4, "all_electrons_eV": -7.498, "VASP_eV": {"N and Ir at 400 eV": -6.452, "N_h_GW and Ir_sv_GW at 900 eV": -7.368}}, {"distance_Å": 1.5, "all_electrons_eV": -9.056, "VASP_eV": {"N and Ir at 400 eV": -8.431, "N_h_GW and Ir_sv_GW at 900 eV": -8.98}}, {"distance_Å": 1.6, "all_electrons_eV": -9.425, "VASP_eV": {"N and Ir at 400 eV": -9.051, "N_h_GW and Ir_sv_GW at 900 eV": -9.367}}, {"distance_Å": 1.8, "all_electrons_eV": -8.456, "VASP_eV": {"N and Ir at 400 eV": -8.298, "N_h_GW and Ir_sv_GW at 900 eV": -8.415}}, {"distance_Å": 2.0, "all_electrons_eV": -6.772, "VASP_eV": {"N and Ir at 400 eV": -6.694, "N_h_GW and Ir_sv_GW at 900 eV": -6.744}}]}, "notes_on_the_results": {"doubts": ["At 1.3, 1.4, 1.5 Å MP2 is over 1.5 eV and over 10% from CCSD(T), so its second order isn't enough there."]}, "run_times": ["a free atom's levels in PySCF, in r²SCAN and then Hartree–Fock, to choose its frozen core, 2 runs (1 atoms): 2 to 10 s each on 16 vCPUs (AMD EPYC).", "all-electron runs of a free atom in PySCF: a search of its configurations in r²SCAN, and then LDA, PBE0, ωB97M-V, Hartree–Fock, MP2 and CCSD(T), 2 runs (1 atoms): 7 to 357 s each on 16 vCPUs (AMD EPYC).", "all-electron runs of the pair at each distance in PySCF: a search of its configurations in r²SCAN, and then LDA, PBE0, ωB97M-V, Hartree–Fock, MP2 and CCSD(T) (2 atoms): 2,082 s on 32 vCPUs (AMD EPYC).", "a search of the pair's configurations, in all-electron Hartree–Fock in PySCF (2 atoms): 934 s on 16 vCPUs (Intel Xeon).", "all-electron runs of a free atom in PySCF, from each high-spin filling of its s and d orbitals: r²SCAN, LDA, PBE0, ωB97M-V, Hartree–Fock, MP2 and CCSD(T) (1 atoms): 958 s on 16 vCPUs (AMD EPYC).", "all-electron r²SCAN single points without spin in PySCF, of the pair and its atoms (2 atoms): 109 s on 16 vCPUs (AMD EPYC)."]}